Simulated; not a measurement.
{"formula": "Ca2AgF6", "space_group": "P4_2/mnm", "property": "a calculation that gave no result", "of": {"calculation": "magnetocrystalline anisotropy", "settings": {"functional": "r2SCAN", "self-consistent": false}}, "method": {"name": "magnetocrystalline anisotropy, for the crystal as relaxed in r²SCAN", "program": "dft"}, "notes": ["The remaining notes are on the crystal's structure and ground state.", "r²SCAN can choose the wrong magnetic order, or give one to a crystal that really has none."], "caution": "The crystal's structure or ground state is in some doubt; see the notes after the results.", "structure": {"cell": {"a": 5.044, "c": 10.899}, "sites": [["Ag", "2a", 0, 0, 0], ["Ca", "4e", 0, 0, 0.3328], ["F", "4f", 0.2944, 0.2944, 0], ["F", "8j", 0.3087, 0.3087, 0.3303]], "relaxed_in": "r²SCAN", "starting_structure": "a calculated one from the Alexandria database"}, "ground_state": {"method": "r²SCAN", "program": "dft", "energy_above_hull_meV_per_atom": 102, "magnetic_order": "antiferromagnetic"}, "notes_on_the_results": {"notes": ["The anisotropy is not settled, since the spins' response to spin–orbit coupling could not be solved in second variation. Self-consistent runs, which don't need that response, weren't made.", "The remaining notes are on the crystal's structure and ground state.", "Without a U, the gap in r²SCAN of a compound with moments on an open d shell can be several times too narrow."]}, "run_times": {"this_calculation": ["r²SCAN single point with force-theorem magnetic anisotropy, stopped by an error (36 atoms, 32 k-points, spin-polarised): 3.0 min on 16 vCPUs (AMD EPYC).", "r²SCAN single point (36 atoms, 32 k-points, spin-polarised): 50 s on 16 vCPUs (AMD EPYC).", "pymatgen, Ewald sums of magnetic dipoles: 1 s on 4 vCPUs (AMD EPYC).", "Together these used 62 vCPU-minutes."]}}